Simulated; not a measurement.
{"step": "cyclo[C(CH2CH3)(SiI3)CHCHCHCH]* → (EtCp)* + SiI3*", "abbreviations": {"EtCp": "ethylcyclopentadienyl, C7H9"}, "face": "δ-Ni₂Si(100)", "about": "Part of a network of reactions for the thermal atomic layer deposition of Ni2Si on itself. The slab was cut from the crystal at rev-vdW-DF2's lattice (a = 5.016, b = 3.715, c = 7.040 Å), and is 6.9 Å thick, with its lowest 44% of atoms held and Ni outermost. In rev-vdW-DF2 it had the lowest surface energy, by only 1 to 3%, of 57 endings of 9 low-index faces that aren't polar, each in its smallest cell, at chemical potentials midway between those of the film's equilibria with its two neighbouring solids. In rev-vdW-DF2's tests of this slab with Cl, CO and an adatom, a finer k-mesh than the energies' moved an energy of adsorption by up to 0.007 eV (0.5%), a wider cell (where the site was the same) by 0.009 eV (0.7%), and more held layers by 0.07 eV (5.0%), where the percentages are of those energies' mean size. The film is taken to be this form of the crystal, though it may grow in another, or be amorphous.", "method": "Plane-wave PAW DFT in our DFT code. rev-vdW-DF2 made the structures and vibrations, from starts that learned potentials proposed, and r²SCAN+rVV10, optB88-vdW and RPBE are single points on those structures. optB88-vdW is close kin to rev-vdW-DF2, so their agreement shows little, and RPBE has no dispersion, so it binds large fragments too weakly. A star marks what is adsorbed. Each fragment is alone in its cell on a clean face, where a film that grows is crowded and rough. Energies are electronic, with no zero-point energy unless they say so. The slab is Ni72Si36, with its lowest 48 atoms held, in a cell of 1.57 nm² by 25 Å, with a dipole correction. Its k-mesh is 2×2 shifted for structures and 2×2 shifted for energies, which are extrapolated from a Gaussian smearing of 0.2 eV. Each energy had a search for lower electronic states. rev-vdW-DF2's also tested for a magnet, and the other methods have spin only where it found one. Wavenumbers are with the slab held still, so by the reduced mass the stretch of a bond to one of its atoms is too low, by up to about half where that atom is much the lighter. Reactants and products are each at their lowest found, and apart, from runs that aren't among those timed here. For a metal complex that any cycle doses, a whole silane, H2, O2, O3 and N2O, that is only among the forms in which it lands from the gas. Free molecules and solids were relaxed in rev-vdW-DF2 too, in cells and meshes of their own, and each method has one cutoff for them and the slab. Atoms count as bonded within 1.22 times the sum of their covalent radii plus 0.1 Å, and hollows of different stacking aren't told apart.", "search": "The learned potential PET-MAD began 36 scans and 80 guesses with the bonds half made, and refined the lowest. Another learned potential climbed from 32 copies of the lowest tops. DFT tried 2 of the lowest paths, and a lower one may exist. Moves between sites and conformers are taken to be faster than the step. One calculator jumped between all these structures, which is the likely cause of any warning on its trajectory's energy.", "known_errors": ["Against 15 barriers of small molecules on Ru, Rh, Ir and NiAl, derived from measurements (three are those of functionals that match molecular beams, one of them RPBE), the mean absolute error was 0.41 eV (46% of the mean size) in rev-vdW-DF2, 0.50 (55%) in r²SCAN+rVV10, 0.35 (39%) in optB88-vdW and 0.16 (18%) in RPBE. On average rev-vdW-DF2 put the 7 from the gas 0.56 eV (77%) too low, the 5 splittings on the surface 0.29 eV (31%) too low and the 3 recombinations 0.28 eV (22%) too high. In rev-vdW-DF2, 29 differences between them of over 0.2 eV (0.87 on average) were 58% off, and 86% had the right sign. So rev-vdW-DF2 missed our pass mark (0.2 eV and 25%, with differences under 50% off and 85% right in sign). RPBE met it. Trends between faces are barely tested. No measured case had a halogen, a precursor or a large ligand, or was on Mo or a silicide.", "A random 162 steps were searched again on PET-MAD alone, about three times as hard and from another seed. In rev-vdW-DF2 its top was over 0.1 eV lower (about 14% of a typical barrier) in 24, and that much higher in 11. Only 10 of the lower ones were converged saddles that lead to the products, and those were at most 0.5 eV lower.", "As a test of the program alone, VASP made r²SCAN+rVV10 single points on the same structures for 1099 steps of smaller fragments without spin. Its barriers differed from our DFT code's by a mean 0.004 eV (0.6% of their mean size), and by at most 0.03."], "outcome": "On the lowest proposed path DFT couldn't converge this step's saddle, so the barrier is only an estimate, which may be too high or too low. The top is no stationary point: DFT relaxed it with its reacting coordinates held where PET-MAD's path was highest, and with springs on any other bond within the adsorbate that was about to part. ", "reaction_energy_eV": {"rev-vdW-DF2": -2.39, "r²SCAN+rVV10": -2.55, "optB88-vdW": -2.23, "RPBE": -1.93, "range": "0.62 eV, 27% of their mean size (0.32 eV without RPBE)", "signs": "agree"}, "in_rev-vdW-DF2": {"apart": {"cyclo[C(CH2CH3)(SiI3)CHCHCHCH]*": "C to 1 Ni (×4)", "(EtCp)*": "C to 1 Ni (×4)", "SiI3*": "I to 1 Ni; Si to 2 Ni; I to 2 Ni"}, "at_the_top": {"bonds_to_the_slab_Å": {"I11–Ni(s)": [2.59], "I12–Ni(s)": [2.51], "C13–Ni(s)": [2.14], "C15–Ni(s)": [2.07], "C17–Ni(s)": [2.04], "C19–Ni(s)": [2.11]}, "own_bonds_Å": {"C1–C5": 1.53, "C5–C8": 1.59, "C8–Si9": 1.99, "Si9–I10": 2.51, "Si9–I11": 2.5, "Si9–I12": 2.49, "C8–C13": 1.53, "C13–C15": 1.42, "C15–C17": 1.48, "C8–C19": 1.53, "C17–C19": 1.42}, "bader_charge_e": -0.1, "bader_charges_e": {"C1": 0.03, "C5": 0.03, "C8": -0.55, "Si9": 1.67, "I10": -0.42, "I11": -0.28, "I12": -0.31, "C13": -0.11, "C15": -0.12, "C17": -0.12, "C19": -0.12}, "work_function_eV": {"clean": 4.96, "with_it": 4.18}, "d_band_centre_of_the_bonded_atoms_when_clean_eV": -1.49, "largest_move_of_a_slab_atom_Å": 0.66, "wavenumbers_cm-1": "24 28 37 44 54 70 75 91 104 110 131 148 157 177 213 234 290 349 377 382 388 397 401 565 583 714 743 753 768 779 801 853 876 900 957 971 1001 1031 1046 1067 1121 1211 1290 1294 1304 1328 1357 1374 1415 1443 1451 2932 2963 2974 3021 3040 3042 3075 3086 3089"}}, "notes": ["cyclo[C(CH2CH3)(SiI3)CHCHCHCH]* is taken as it lands from the gas, with no full bond from its Si to the slab. A form with one may be much lower, and may be the one in which it lands on another face.", "Whatever has over nine atoms other than H is in a wider cell than the rest. Each energy is taken against its own cell's clean slab.", "Past the top further bonds part, to give (EtCp)* + SiI* + 2 I*, so the path doesn't end at the equation's products, and any backward rate follows only from detailed balance."], "run_times": ["a search for a fragment's poses with the learned potential PET-MAD (128 atoms): 2,049 s on 16 vCPUs (Intel Xeon).", "a search for a step's saddles with the learned potential PET-MAD (128 atoms): 6,933 s on 16 vCPUs (AMD EPYC).", "rev-vdW-DF2 search for a saddle and its ends in our DFT code, with the learned potential PET-MAD choosing the steps (128 atoms): 16,896 s on 16 vCPUs (Intel Xeon).", "rev-vdW-DF2 relaxation of a slab in our DFT code (108 atoms): 70 s on 16 vCPUs (AMD EPYC).", "rev-vdW-DF2 single point on a slab in our DFT code, with a search for lower electronic states, 3 runs (108 to 128 atoms): 65 to 890 s each on 16 vCPUs (AMD EPYC, Intel Xeon).", "r²SCAN+rVV10 single point on a slab in our DFT code, with a search for lower electronic states, 2 runs (108 to 128 atoms): 247 to 272 s each on 16 vCPUs (AMD EPYC).", "optB88-vdW single point on a slab in our DFT code, with a search for lower electronic states, 2 runs (108 to 128 atoms): 74 to 76 s each on 16 vCPUs (AMD EPYC, Intel Xeon).", "RPBE single point on a slab in our DFT code, with a search for lower electronic states, 2 runs (108 to 128 atoms): 66 to 70 s each on 16 vCPUs (AMD EPYC).", "searches for saddles and their ends with a learned potential, and not DFT (128 atoms): 27 s on one shared H100.", "rev-vdW-DF2 force constants of an adsorbate by finite differences in our DFT code, 4 runs (128 atoms): 1,087 to 3,253 s each on 16 vCPUs (AMD EPYC, Intel Xeon)."]}